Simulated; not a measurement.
{"formula": "LaSbO3", "space_group": "R3m", "property": "effective masses", "method": {"name": "r²SCAN without spin–orbit coupling or phonons, as the bare bands' conductivity masses, averaged over each edge's carriers at 300 K", "program": "The DFT code and BoltzTraP2 26.3.1", "known_error": "We have no test on bands as narrow as its holes', whose masses depend strongly on the functional, and whose real carriers often hop as small polarons, while in our tests the electrons' masses of 12 semiconductors were 8% off HSE06's."}, "notes": ["A carrier's mass is the harmonic mean over directions.", "The distance to the next band is the least at one k-point, among the states within 0.1 eV of the edge.", "Coordinates of k are in the reciprocal axes of the conventional cell.", "The remaining notes are on the crystal's structure and ground state.", "The gap in r²SCAN is typically 20 to 30% too narrow, by our tests."], "caution": "The crystal's structure or ground state is in some doubt; see the notes after the results.", "structure": {"cell": {"a": 6.598, "c": 8.238}, "sites": [["La", "3a", 0, 0, 0], ["Sb", "3a", 0, 0, 0.3868], ["O", "9b", 0.1944, 0.8056, 0.9123]], "relaxed_in": "r²SCAN", "starting_structure": "a calculated one from the Alexandria database"}, "values": {"electron_mass_mₑ": 0.8, "electron_masses_by_direction_mₑ": {"in the ab plane": 0.87, "along c": 0.7}, "electron_density_of_states_mass_mₑ": 1.6, "effective_density_of_conduction_states_at_300_K_per_cm3": 5.3e+19, "conduction_bottom_at": "zone-boundary point k = (0.5, 0, 0.5)", "distance_to_the_next_conduction_band_eV": 1.32, "hole_mass_mₑ": 4.9, "hole_masses_by_direction_mₑ": {"in the ab plane": 4.3, "along c": 6.8}, "hole_density_of_states_mass_mₑ": 14, "effective_density_of_valence_states_at_300_K_per_cm3": 1.3e+21, "valence_top_at": "near k = (0.3, 0.37, 0.52)", "distance_to_the_next_valence_band_eV": 0.02}, "ground_state": {"method": "r²SCAN", "program": "dft", "energy_above_hull_meV_per_atom": 122, "magnetic_order": "none"}, "notes_on_the_results": {"notes": ["The remaining notes are on the crystal's structure and ground state.", "Another structure of this formula, one built by analogy with a form of LaAsO₃, in space group P2_1/m, lies 41 meV per atom below the crystal."]}, "run_times": {"this_property": ["r²SCAN single point with band energies, 7 runs (5 atoms, 108 k-points): from 6 s (bands at 1 k-point) to 27 s (bands at 320 k-points) on 4 vCPUs (Intel Xeon), summing to 1.8 min.", "BoltzTraP2, band interpolation and Boltzmann transport (5 atoms, 3 bands, 575 irreducible k-points): 25 s on 4 vCPUs (AMD EPYC).", "Together these used 8.8 vCPU-minutes."]}}